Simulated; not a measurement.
{"formula": "ZrTiAsP", "space_group": "P6_3mc", "property": "orbital make-up of the electronic states", "method": {"name": "r²SCAN, with Löwdin's projections of the states", "program": "our DFT code", "known_error": "In our tests on 61 crystals, our DFT code and VASP agreed within 0.05 eV on a centre and 1 point on a share nine times in ten, but another choice of orbitals often changes a share by 10 to 60% of itself, and typically moves a centre by 0.1 eV, or by 0.3 for an early metal's d and 0.7 for a metal's p."}, "notes": ["Our DFT code projects the states on free atoms' orbitals, made orthogonal by Löwdin's method, and our own script averages over energy, so counts and shares are approximate.", "A shell's centre is the mean energy of the middle 80% of its filled states, over all its element's atoms, and its marks are the means around their 10% and 90% points. Its count includes its share of the bonds, so a formally empty shell has one too.", "Energies are from the Fermi level, and states are counted down to −17 eV. A shell may have gaps between its marks, so its centre is a mean and needn't be a level. Weight in a distant band can pull a mark far out, and the centre too.", "Densities of states are of both spins, and are converged to about 5%, except beside narrow peaks and in dips. Those at the Fermi level are averaged over about 0.1 eV, so beside a steep edge they take in its tail.", "The rest of the states lies in shells that aren't named, such as most elements' outer s, or in no orbital, as between the atoms. Most metals' empty p shells aren't projected on, so their neighbours' counts and shares take in part of that weight."], "structure": {"cell": {"a": 3.661, "c": 12.298}, "sites": [["Zr", "2b", "1/3", "2/3", 0], ["Ti", "2b", "1/3", "2/3", 0.2766], ["As", "2b", "1/3", "2/3", 0.6454], ["P", "2a", 0, 0, 0.3788]], "relaxed_in": "r²SCAN", "starting_structure": "a calculated one from the Open Quantum Materials Database"}, "values": {"filled_shells": {"Zr 4d": {"electrons_per_atom": 3.1, "centre_eV": -3.04, "lower_mark_eV": null, "upper_mark_eV": -0.5}, "Ti 3d": {"electrons_per_atom": 2.9, "centre_eV": -2.53, "lower_mark_eV": -6.4, "upper_mark_eV": -0.4}, "As 4s": {"electrons_per_atom": 1.6, "centre_eV": -11.24, "lower_mark_eV": -12.1, "upper_mark_eV": -9.8}, "As 4p": {"electrons_per_atom": 3.8, "centre_eV": -3.27, "lower_mark_eV": -5.2, "upper_mark_eV": -1.7}, "P 3p": {"electrons_per_atom": 3.8, "centre_eV": -4.12, "lower_mark_eV": -5.6, "upper_mark_eV": -2.7}}, "states_at_the_fermi_level_per_eV_per_atom": 0.32, "mean_states_per_eV_per_atom_in_ranges_from_the_fermi_level": {"−1.5 to 0 eV": 0.38, "−0.3 to 0 eV": 0.33, "0 to 0.3 eV": 0.32, "0 to 1.5 eV": 0.74}, "shares_at_the_fermi_level_percent": {"Ti 3d": 55, "Zr 4d": 34, "As 4p": 3, "P 3p": 2, "the rest": 5}, "states_at_the_fermi_level_per_eV_per_atom_of_its_element": {"Zr 4d": 0.44, "Ti 3d": 0.7, "As 4s": 0.005, "As 4p": 0.042, "P 3p": 0.029}}, "ground_state": {"method": "r²SCAN", "program": "our DFT code", "energy_above_hull_meV_per_atom": 13, "magnetic_order": "none"}, "notes_on_the_results": {"notes": ["Part of Zr 4d lies far down, among the s bands, which pull its lower mark down to −8.2 eV, so that isn't given as a value.", "Within 1.5 eV of the Fermi level the density of states, per eV and atom and averaged over about 0.1 eV, is highest (1.39) at +1.35 eV. Within 1.5 eV of the Fermi level it is lowest (0.25) at the lower end of that range."]}, "run_times": {"this_property": ["Our DFT code, r²SCAN single point with density of states (8 atoms, 363 k-points, 2,646-point k-mesh for the density of states): 64 s on 4 vCPUs (AMD EPYC)."]}}